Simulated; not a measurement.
{"formula": "SnP2S6", "space_group": "R3", "property": "the gap's shift by zero-point motion and by warming, and its slope", "method": {"name": "the gap with temperature, starting from the crystal as relaxed in r²SCAN+rVV10", "program": "VASP 6.6.1; our DFT code; the learned potential PET-OMAD", "settings": {"functional": "r2SCAN"}, "run_in": "r²SCAN", "in_general": "Second-order perturbation theory (Allen, Heine and Cardona, non-adiabatic) shifts the ground state's band edges by PBEsol's or r²SCAN's harmonic phonons, corrected for long polar waves. Thermal expansion comes from a learned potential, which relaxes the crystal itself, and its effect from the ground state's method. Anharmonicity, spin–orbit coupling and excitons are omitted. PBE's zero-point shifts mostly lie within 25% of measured ones (Miglio and others, 2020), and slopes are usually too gentle. A run that names no functional takes r²SCAN where the tool allows that for the crystal, and otherwise PBEsol. In our tests on 15 crystals, r²SCAN's zero-point shifts were 40% over measured ones at the median. PBEsol's shifts are ABINIT's or Quantum ESPRESSO 7.5's, with our own pseudopotentials. r²SCAN's are VASP's, from displaced supercells. Our scripts join the sums and work out α, the expansion, supercells' force constants and, outside ABINIT, the longest waves."}, "values": {"zero-point_shift_of_the_gap_with_r²SCAN's_phonons_in_meV": null, "shift_of_the_gap_at_300_K_from_the_static_crystal's_with_r²SCAN's_phonons_in_meV": null, "change_of_the_gap_with_temperature_near_300_K_with_r²SCAN's_phonons_in_meV/K": null, "change_of_the_gap_with_temperature_near_300_K_at_a_fixed_lattice_with_r²SCAN's_phonons_in_meV/K": -0.718, "zero-point_shift_of_the_gap_at_a_fixed_lattice_with_r²SCAN's_phonons_in_meV": -153, "shift_of_the_gap_at_300_K_at_a_fixed_lattice_with_r²SCAN's_phonons_in_meV": -297, "band_gap_at_300_K_with_r²SCAN's_phonons_in_eV": null, "Fröhlich_coupling_α_of_the_more_strongly_coupled_carrier_with_r²SCAN's_phonons": 1.4}, "structure": {"cell": {"a": 6.017, "c": 19.484}, "sites": [["Sn", "3a", 0, 0, 0], ["P", "3a", 0, 0, 0.2757], ["P", "3a", 0, 0, 0.3896], ["S", "9b", 0.0122, 0.3393, 0.0845], ["S", "9b", 0.0132, 0.676, 0.9148]], "relaxed_in": "r²SCAN+rVV10", "starting_structure": "a calculated one from the Materials Project"}, "notes_on_the_results": {"notes": ["The gap with temperature, by the non-adiabatic theory of Allen, Heine and Cardona in VASP, with r²SCAN's electrons and harmonic phonons in the ground state's own cell. Between the ground state's band edges this calculation has a gap of 1.62 eV.", "At a fixed lattice, zero-point motion moves the valence edge (at a point near k = (0.68, −0.34, 0.25)) by +70 meV and the conduction edge (at Γ) by −83, and so the gap by −153. At 300 K these are +134, −163 and −297 meV.", "For comparison, the long-range field of polar phonons alone would bind a hole by 42 meV (α = 1.4, with ⟨√m⟩² = 1.4 electron masses), and an electron by 26 meV (α = 0.87, with ⟨√m⟩² = 0.49 electron masses). That is Fröhlich's αħω, with ε∞ = 6.2, ε₀ = 9.9 and a mean polar phonon of 30 meV. The Born charges and ε∞ are by perturbation theory in our DFT code, with r²SCAN.", "The phonons' mean energy is 33 meV. The atoms' root mean square displacements along one axis at 0 and 300 K are, in pm: P 4.7 and 10.6; S 5.6 and 12.4; Sn 4.0 and 11.3.", "The thermal expansion is left out, since in the learned potential PET-OMAD, which relaxes the structure in place of DFT, some modes change so steeply with strain that the approximation fails by 300 K, as it does near a soft mode or in a very anharmonic crystal. Taken at face value it gives a mean linear coefficient of −45.5 × 10⁻⁶/K. Any expansion would have been doubtful here, as the learned potential that gives it has no dispersion, which layers, chains and molecules need.", "Without the expansion there are no totals. At a fixed lattice, the gap changes by −0.718 meV/K near 300 K.", "The phonons were calculated in one supercell, of 72 atoms and with one wave vector for its electrons, and interpolated to a mesh of 12×12×12, with a correction for longer polar waves. Halving that mesh moves the shifts at 0 and 300 K by 18 and 2 meV, and the slope by 0.10 meV/K. The sum's broadening, of 20 meV, makes the polar phonons' part of the slope a tenth or two too steep. The interpolation has the atoms' dipoles but not their quadrupoles, which overstates the piezoelectric coupling to sound, and can steepen the gap's fall by a few hundredths of a meV/K. The valence edge's shift was taken 0.08 Å⁻¹ from it, at the nearest point that the sums' meshes hold, which makes it less sure."]}, "run_times": {"this_calculation": ["Our DFT code, r²SCAN single point (9 atoms, 81 k-points): 9 s on 4 vCPUs (Intel Xeon).", "Our DFT code, r²SCAN DFPT permittivity and Born charges with their ground state (9 atoms, 81 k-points, further k-points of its own for the field's response): 18 s on 4 vCPUs (AMD EPYC 9R45).", "The learned potential PET-OMAD, relaxation, and quasi-harmonic phonons in supercells (9-atom unit cell): 33 s on 4 vCPUs (Intel Xeon).", "Our DFT code, r²SCAN+rVV10 single point with band energies, 6 runs (9 atoms, 4×4×4 k-mesh): from 8 s (bands at 1 k-point) to 10 s (bands at 15 k-points) on 4 vCPUs (Intel Xeon), summing to 51 s."]}}